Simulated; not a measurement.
{"title": "Ga(C₂H₅)₃(g) + NH₂* → NH(Ga(C₂H₅)₂)* + C₂H₆(g), at a surface Al atom on otherwise H-covered AlN(0001)", "sort": "exchange with a surface group", "process": "epitaxy on AlN from the vapour, or its doping, pretreatment or contamination", "equation": "Ga(C₂H₅)₃(g) + NH₂* → NH(Ga(C₂H₅)₂)* + C₂H₆(g)", "surface": "H-covered AlN(0001): the face that ends in Al. Three top atoms in four bear H, except at the reacting site. The site is two neighbouring top atoms (Al and Al), of which the first bears NH₂ and the second H. The step takes place at the first of those two atoms. In the equation, * marks a group on the surface.", "molecules": ["triethylgallium"], "series": [{"series": "exchange with a surface group, as the reaction changes (crystal: AlN; face: (0001); cover of the other sites: H; other atom's group: H; at a surface Al atom, with one top atom in four uncovered)", "what_changes": "the reaction", "here": "Ga(C₂H₅)₃(g) + NH₂* → NH(Ga(C₂H₅)₂)* + C₂H₆(g)"}, {"series": "exchange with a surface group, as the crystal changes (reaction: Ga(C₂H₅)₃(g) + NH₂* → NH(Ga(C₂H₅)₂)* + C₂H₆(g); face: (0001); cover of the other sites: H; other atom's group: H)", "what_changes": "the crystal", "here": "AlN, at a surface Al atom, with one top atom in four uncovered"}], "method": {"slab": "The slab has 8 atomic layers, and was built at the bulk's r²SCAN+rVV10 lattice constants. Its lowest two layers are held, as is the underside's ending of H on three dangling bonds in four and BF₃ on the fourth. The top's reconstruction and cover were chosen, and weren't tested against others. For this record DFT relaxed all but the 45 held atoms of the slab's 128 (Al₄₈B₃N₄₉H₁₉F₉), in a periodic cell of 10.75 by 10.75 Å at 120° (1.00 nm²) that is 30 Å high.", "dft": "Plane-wave PAW DFT in our DFT code, with a cutoff of 570 eV (around which the plane waves fade out), a 2×2 mesh of k-points shifted from Γ by 0.5 and 0.5 of a step, Gaussian smearing of 0.02 eV and a dipole correction. Each gas is one molecule in a box, at the same cutoff. Structures were converged on r²SCAN+rVV10's own forces, to 0.03 eV/Å unless a doubt says otherwise, by our optimiser, in which a learned potential only chooses the next point. Each energy is then a single point with a search for lower electronic states, magnetic ones included. The values in HSE06-D3(BJ), rev-vdW-DF2, RPBE and ωB97M-V are such single points on r²SCAN+rVV10's structures, and not those methods' own minima or saddles. RPBE has no dispersion term, so can put a state that dispersion binds, as it does a large adsorbed molecule, far too high. The values on a finer k-mesh are single points on the same structures. VASP 6.6.1 repeated r²SCAN+rVV10's single points, with its own PAW datasets and a cutoff of 600 eV.", "search": "Paths were searched with the potential PET-MAD (PET-MAD-S 1.6, learned from r²SCAN without spin), with D3(BJ) added. From 2 choices of reacting atoms it relaxed 144 poses with the bonds half made, tried to climb from 22 of them to saddles, and drove the bonds from 10 other starts, and found 12 paths, repeats included. One of the lowest paths was then tried in DFT. Each saddle has a negative curvature in DFT, and was followed down on both sides. A lower path, or another reaction altogether, may exist. Any barrier between the gas and the path's start wasn't searched for in DFT.", "zero_point_terms": "They are harmonic, from the vibrations of 19 atoms at and around the reacting bonds, with all the others held. Each is for r²SCAN+rVV10's own states, and needn't suit a method whose value is between others. None is given for a value whose free molecule isn't wholly among those atoms.", "warnings": "The optimiser's points go through the program's interface for dynamics, which can warn of a trajectory's energy whenever the search jumps to an unrelated structure. A real change of electronic state at a given structure shows against its single point, and is then listed as a doubt."}, "known_errors": ["This sort of step hasn't been checked against measurements. Where 17 of our saddles' energies from the gas were set against experiments, mostly for small molecules on silicon and metals, r²SCAN+rVV10 was off by 0.38 eV on average (70% of their mean size), and too low in 16. On the same structures the error was 0.30 eV (55%) in rev-vdW-DF2, 0.28 eV (51%) in RPBE.", "In 94 random steps of this kind, a second search with two to four times the tries found a path more than 0.1 eV lower, or one with no barrier, in 6, where barriers averaged 1.0 eV. Six slower ones hadn't ended, and neither search can find a mechanism that wasn't among its routes.", "On our structures, mostly of non-metals, VASP's single points repeated 133 of r²SCAN+rVV10's barriers to 0.008 eV on average (1% of their mean size), and 159 reaction energies to 0.012 eV (1%). A finer k-mesh moved such values by under 0.01 eV on average (under 1%), and by 0.17 eV at most.", "Energies are electronic ones, extrapolated to no smearing, with no zero-point, thermal or entropy terms and no spin–orbit coupling. They hold for this slab and coverage, and the slab's size wasn't varied for this case."], "doubts": ["Some of these results are doubtful; see the notes after them."], "reacting_bonds": {"site_and_mechanism": "the two bonds swap partners", "bonds_to_form": ["Ga129–N126", "C130–H128"], "bonds_to_break": ["Ga129–C130", "N126–H128"]}, "outcome": "Two saddles were found on the path. The path's largest rise is from intermediate 1 to the products apart.", "values": [{"quantity": "barrier, for a later part of the step", "definition": "The energy of saddle 2 less that of intermediate 1. It's the path's largest rise from a minimum to a later saddle.", "eV": {"r²SCAN+rVV10": 1.3, "HSE06-D3(BJ)": 1.37, "rev-vdW-DF2": 1.24, "RPBE": 1.25, "ωB97M-V": 1.51, "r²SCAN+rVV10 on a finer k-mesh": 1.3, "r²SCAN+rVV10 in VASP": 1.3}, "agreement": "The slab's 4 methods with dispersion span 0.27 eV, or 21% of r²SCAN+rVV10's value.", "zero_point_term_to_add_eV": {"r²SCAN+rVV10": -0.17}}, {"quantity": "saddle's energy from the gas, for a later part of the step", "definition": "The energy of saddle 1 less that of the reactants apart. It's negative where the saddle lies below the gas's level. In RPBE, another of the path's saddles or minima gives a larger value, which is the one given.", "eV": {"r²SCAN+rVV10": -1.14, "HSE06-D3(BJ)": -1.29, "rev-vdW-DF2": -0.99, "RPBE": 0.29, "ωB97M-V": -1.13, "r²SCAN+rVV10 on a finer k-mesh": -1.14, "r²SCAN+rVV10 in VASP": -1.17}, "agreement": "The slab's 4 methods with dispersion agree on the sign, and span 0.30 eV, or 26% of r²SCAN+rVV10's value. RPBE, without dispersion, has the opposite sign to r²SCAN+rVV10."}, {"quantity": "reverse barrier, for a part of the step, out of an earlier well", "definition": "The energy of saddle 1 less that of intermediate 1. It's the largest such rise on the way back from the path's end. Intermediate 1 comes before the step's own change is complete, and from the path's end back to it the largest rise is only 0.35 eV in r²SCAN+rVV10.", "eV": {"r²SCAN+rVV10": 1.84, "HSE06-D3(BJ)": 1.94, "rev-vdW-DF2": 1.62, "RPBE": 1.17, "ωB97M-V": 1.9, "r²SCAN+rVV10 on a finer k-mesh": 1.84, "r²SCAN+rVV10 in VASP": 1.85}, "agreement": "The slab's 4 methods with dispersion span 0.32 eV, or 17% of r²SCAN+rVV10's value.", "zero_point_term_to_add_eV": {"r²SCAN+rVV10": -0.04}}, {"quantity": "largest rise", "definition": "Each method's own largest rise from one state to a later one, between the reactants and the products, among the states that it calculated. In r²SCAN+rVV10 it's from intermediate 1 to the products apart.", "eV": {"r²SCAN+rVV10": 1.64, "HSE06-D3(BJ)": 1.8, "rev-vdW-DF2": 1.51, "RPBE": 1.25, "ωB97M-V": 1.74, "r²SCAN+rVV10 on a finer k-mesh": 1.64, "r²SCAN+rVV10 in VASP": 1.68}, "agreement": "The slab's 4 methods with dispersion span 0.29 eV, or 18% of r²SCAN+rVV10's value.", "zero_point_term_to_add_eV": {"r²SCAN+rVV10": -0.11}}, {"quantity": "reaction energy", "definition": "The energy of the products apart less that of the reactants apart. It's negative where the step releases energy. The surface after was relaxed from this path's end, and may not be in its lowest form.", "eV": {"r²SCAN+rVV10": -1.33, "HSE06-D3(BJ)": -1.43, "rev-vdW-DF2": -1.1, "RPBE": -0.26, "ωB97M-V": -1.29, "r²SCAN+rVV10 on a finer k-mesh": -1.33, "r²SCAN+rVV10 in VASP": -1.34}, "agreement": "The slab's 4 methods with dispersion agree on the sign, and span 0.33 eV, or 25% of r²SCAN+rVV10's value. RPBE, without dispersion, has the same sign as r²SCAN+rVV10."}, {"quantity": "reaction energy to the lowest product found", "definition": "The same equation's energy, to the lowest product of a separate search over sites and conformers, which a learned potential proposed and DFT relaxed. No path to that product was calculated. This case's series take this value. In it N126 is bonded to H128, Al6, Al10 and Ga129; Ga129 is bonded to H121, C137, C144 and N126.", "eV": {"r²SCAN+rVV10": -1.6, "HSE06-D3(BJ)": -1.73, "rev-vdW-DF2": -1.47, "RPBE": -0.77, "ωB97M-V": -1.59, "r²SCAN+rVV10 on a finer k-mesh": -1.6, "r²SCAN+rVV10 in VASP": -1.61}, "agreement": "The slab's 4 methods with dispersion agree on the sign, and span 0.26 eV, or 16% of r²SCAN+rVV10's value. RPBE, without dispersion, has the same sign as r²SCAN+rVV10."}, {"quantity": "reaction energy before anything leaves", "definition": "The energy of the path's end less that of the reactants apart.", "eV": {"r²SCAN+rVV10": -2.03, "HSE06-D3(BJ)": -2.21, "rev-vdW-DF2": -1.66, "RPBE": -0.07, "ωB97M-V": -2.03, "r²SCAN+rVV10 on a finer k-mesh": -2.03, "r²SCAN+rVV10 in VASP": -2.06}, "agreement": "The slab's 4 methods with dispersion agree on the sign, and span 0.55 eV, or 27% of r²SCAN+rVV10's value. RPBE, without dispersion, has the same sign as r²SCAN+rVV10."}, {"quantity": "desorption energy of what leaves", "definition": "The energy of the products apart less that of the path's end. It includes the surface's relaxation afterwards, and no barrier to it was searched for.", "eV": {"r²SCAN+rVV10": 0.69, "HSE06-D3(BJ)": 0.78, "rev-vdW-DF2": 0.56, "RPBE": -0.19, "ωB97M-V": 0.74, "r²SCAN+rVV10 on a finer k-mesh": 0.69, "r²SCAN+rVV10 in VASP": 0.71}, "agreement": "The slab's 4 methods with dispersion agree on the sign, and span 0.22 eV, or 32% of r²SCAN+rVV10's value. RPBE, without dispersion, has the opposite sign to r²SCAN+rVV10.", "zero_point_term_to_add_eV": {"r²SCAN+rVV10": -0.05}}], "rate_constants": {"about": "log₁₀ of rates in s⁻¹ over one saddle at one site, by harmonic transition-state theory. Each takes its method's energies, and r²SCAN+rVV10's quantum vibrations of the atoms that the zero-point terms cover, with those under 50 cm⁻¹ raised to that. The spread is that of the methods with dispersion. It isn't the whole error, since tunnelling, other paths, anharmonic motion and the other atoms' entropy are left out. None is given where a barrier is too low for the theory, or from a molecule that the method binds by under 3kT. They haven't been checked against measurements, and aren't rates of growth or etching.", "tables": [{"of": "From intermediate 1 over saddle 2. That saddle is only a later part's, and an earlier one may lie higher. Another stretch of the step rises by more than this barrier, so the whole step can be slower.", "rates": [{"celsius": 1100, "log10_per_second": {"r²SCAN+rVV10": 9.0, "HSE06-D3(BJ)": 8.8, "rev-vdW-DF2": 9.2, "RPBE": 9.2, "ωB97M-V": 8.2}, "spread_in_decades": 1.0}, {"celsius": 1350, "log10_per_second": {"r²SCAN+rVV10": 9.7, "HSE06-D3(BJ)": 9.5, "rev-vdW-DF2": 9.9, "RPBE": 9.9, "ωB97M-V": 9.0}, "spread_in_decades": 0.9}, {"celsius": 1600, "log10_per_second": {"r²SCAN+rVV10": 10.2, "HSE06-D3(BJ)": 10.0, "rev-vdW-DF2": 10.4, "RPBE": 10.3, "ωB97M-V": 9.6}, "spread_in_decades": 0.8}]}]}, "notes": ["Where two minima follow each other on the path, the saddle between them wasn't located. They can differ in conformation or in bonding.", "DFT's first path began with a bond already parted or formed, and the way there raised its top to -1.05 eV from the reactants apart in r²SCAN+rVV10. It then tried the proposed paths that start whole and whose saddles lay below that. This record gives the second path. The first's last energy is -1.15 eV."], "states": {"about": "All of these are r²SCAN+rVV10's, unless a key names another method. An atom's number is its place in the cell, and a bonded neighbour is any atom within about 1.3 times the sum of the covalent radii, which at a saddle can be a mere contact. Energies count from the surface before the step, with any arriving gas far away. An imaginary wavenumber is from DFT's curvature along a direction that the optimiser's model gave, so its size is a lower limit. Stiff vibrations are the harmonic ones above 1300 cm⁻¹, of the atoms around the reacting bonds alone. A slab's gap and edges are those of the whole thin slab at its k-points, surface states and underside included, so they aren't the material's own. Those points omit Γ, so they can overstate even the slab's gap, and serve only to compare states. Where a molecule has no bound empty level, its LUMO is a state of its box. The dipole is the whole cell's, and is positive where its positive end is on top.", "in_order": [{"state": "the surface before the step", "is": "a minimum", "lengths_Å": {"N126–H128": 1.02}, "stiff_vibrations_per_cm": [1552, 3383, 3485], "bonded_neighbours_Å": {"N126": "H128 1.02, H127 1.02, Al6 2.00, Al10 2.02", "H128": "N126 1.02"}, "bader_charges_e": {"N126": -1.66, "H128": 0.41}, "gap_eV": {"r²SCAN+rVV10": 4.24, "HSE06-D3(BJ)": 5.02}, "band_edges_from_the_vacuum_eV": {"r²SCAN+rVV10": {"highest_filled": -7.56, "lowest_empty": -3.32}, "HSE06-D3(BJ)": {"highest_filled": -8.07, "lowest_empty": -3.04}}, "dipole_e_Å": 0.08}, {"state": "the arriving gas", "is": "a molecule of GaC₆H₁₅", "lengths_Å": {"Ga129–C130": 1.97}, "bonded_neighbours_Å": {"Ga129": "C130 1.97, C137 1.97, C144 1.97", "C130": "H135 1.10, H136 1.10, C131 1.53, Ga129 1.97"}, "bader_charges_e": {"Ga129": 1.27, "C130": -0.36}, "homo_lumo_gap_eV": {"r²SCAN+rVV10": 4.67, "HSE06-D3(BJ)": 5.41}}, {"state": "the path's start", "is": "a minimum", "energy_eV": -1.96, "lengths_Å": {"Ga129–N126": 4.4, "C130–H128": 4.61, "Ga129–C130": 2.51, "N126–H128": 1.02}, "other_bonds_since_the_reactants": "Al1–C130 and H125–Ga129 formed"}, {"state": "saddle 1", "is": "a saddle", "energy_eV": -1.14, "lengths_Å": {"Ga129–N126": 2.99, "C130–H128": 3.21, "Ga129–C130": 2.96, "N126–H128": 1.02}, "angles_deg": {"C130–Ga129–N126": 66, "H128–N126–Ga129": 107, "Ga129–C130–H128": 67, "N126–H128–C130": 82}, "imaginary_wavenumber_per_cm": 37, "bonded_neighbours_Å": {"N126": "H127 1.01, H128 1.02, Al6 1.82", "H128": "N126 1.02", "Ga129": "H125 1.72, C137 1.96, C144 1.96", "C130": "H136 1.10, H135 1.11, C131 1.53, Al1 1.99"}, "bader_charges_e": {"N126": -1.53, "H128": 0.38, "Ga129": 1.28, "C130": -0.69}, "gap_eV": {"r²SCAN+rVV10": 3.3, "HSE06-D3(BJ)": 4.13}, "dipole_e_Å": 0.5, "other_bonds_since_the_reactants": "Al1–C130 and H125–Ga129 formed, and Al10–N126 parted"}, {"state": "intermediate 1", "is": "a minimum", "energy_eV": -2.98, "lengths_Å": {"Ga129–N126": 1.99, "C130–H128": 2.43, "Ga129–C130": 4.92, "N126–H128": 1.02}, "bonded_neighbours_Å": {"N126": "H128 1.02, H127 1.02, Al6 1.91, Ga129 1.99", "H128": "N126 1.02", "Ga129": "H120 1.72, C137 1.95, C144 2.01, N126 1.99", "C130": "H136 1.10, H135 1.10, C131 1.53, Al1 1.99"}, "bader_charges_e": {"N126": -1.5, "H128": 0.42, "Ga129": 1.38, "C130": -0.72}, "gap_eV": {"r²SCAN+rVV10": 3.68, "HSE06-D3(BJ)": 4.52}, "dipole_e_Å": 0.59, "other_bonds_since_the_reactants": "Al1–C130, Al10–C144, Al10–H149 and H120–Ga129 formed, and Al10–N126 parted"}, {"state": "intermediate 2", "is": "a minimum", "energy_eV": -2.96, "lengths_Å": {"Ga129–N126": 2.0, "C130–H128": 2.43, "Ga129–C130": 4.91, "N126–H128": 1.02}, "other_bonds_since_the_reactants": "Al1–C130, Al10–C144 and H120–Ga129 formed, and Al10–N126 parted"}, {"state": "saddle 2", "is": "a saddle", "energy_eV": -1.68, "lengths_Å": {"Ga129–N126": 1.93, "C130–H128": 1.33, "Ga129–C130": 4.27, "N126–H128": 1.48}, "angles_deg": {"C130–Ga129–N126": 30, "H128–N126–Ga129": 134, "Ga129–C130–H128": 27, "N126–H128–C130": 163}, "imaginary_wavenumber_per_cm": 1142, "bonded_neighbours_Å": {"N126": "H127 1.02, Al6 1.83, Ga129 1.93", "H128": "C130 1.33", "Ga129": "H120 1.79, N126 1.93, C137 1.96, C144 2.05", "C130": "H135 1.09, H136 1.12, H128 1.33, C131 1.53, Al1 2.15"}, "bader_charges_e": {"N126": -1.64, "H128": 0.34, "Ga129": 1.39, "C130": -0.6}, "gap_eV": {"r²SCAN+rVV10": 3.47, "HSE06-D3(BJ)": 4.3}, "dipole_e_Å": 0.5, "other_bonds_since_the_reactants": "Al1–C130, Al1–H136, Al10–C144, Al10–H149, Al10–H150 and H120–Ga129 formed, and Al10–N126 parted"}, {"state": "the path's end", "is": "a minimum", "energy_eV": -2.03, "lengths_Å": {"Ga129–N126": 1.88, "C130–H128": 1.12, "Ga129–C130": 4.75, "N126–H128": 2.16}, "bonded_neighbours_Å": {"N126": "H127 1.02, Al6 1.79, Ga129 1.88", "H128": "C130 1.12", "Ga129": "H120 1.78, N126 1.88, C137 1.96, C144 2.07", "C130": "H135 1.09, H136 1.11, H128 1.12, C131 1.53, Al1 2.31"}, "bader_charges_e": {"N126": -1.72, "H128": 0.03, "Ga129": 1.4, "C130": -0.25}, "gap_eV": {"r²SCAN+rVV10": 3.0, "HSE06-D3(BJ)": 3.86}, "dipole_e_Å": 0.52, "other_bonds_since_the_reactants": "Al1–C130, Al10–C144, Al10–H149 and H120–Ga129 formed, and Al10–N126 parted"}, {"state": "the surface after the step", "is": "a minimum", "lengths_Å": {"Ga129–N126": 1.88}, "stiff_vibrations_per_cm": [1301, 1446, 1451, 2790, 2889, 3020, 3066, 3552], "bonded_neighbours_Å": {"N126": "H127 1.01, Al6 1.78, Ga129 1.88", "Ga129": "H120 1.81, N126 1.88, C137 1.96, C144 2.08"}, "bader_charges_e": {"N126": -1.74, "Ga129": 1.4}, "gap_eV": {"r²SCAN+rVV10": 2.81, "HSE06-D3(BJ)": 3.63}, "band_edges_from_the_vacuum_eV": {"r²SCAN+rVV10": {"highest_filled": -5.79, "lowest_empty": -2.98}, "HSE06-D3(BJ)": {"highest_filled": -6.36, "lowest_empty": -2.73}}, "dipole_e_Å": 0.27, "other_bonds_since_the_reactants": "Al10–C144, Al10–H149 and H120–Ga129 formed, and Al10–N126 parted"}, {"state": "the leaving gas", "is": "a molecule of C₂H₆", "lengths_Å": {"C130–H128": 1.09}, "bonded_neighbours_Å": {"H128": "C130 1.09", "C130": "H128 1.09, H135 1.09, H136 1.09, C131 1.52"}, "bader_charges_e": {"H128": -0.02, "C130": 0.06}, "homo_lumo_gap_eV": {"r²SCAN+rVV10": 8.37, "HSE06-D3(BJ)": 8.77}}]}, "structures": {"about": "Positions in Å of the reacting groups and the atoms that hold them, with the vacuum along +z. The slab is periodic in its plane, so two bonded atoms may be printed a cell apart. The minima and saddles are r²SCAN+rVV10's.", "the path's start": "Al1 3.58 0.02 16.19; Al6 3.58 3.29 16.04; Al10 3.56 6.04 16.04; H120 0.67 4.53 17.71; H125 0.84 1.62 17.74; N126 3.41 4.67 17.51; H127 2.65 4.69 18.18; H128 4.29 4.68 18.04; Ga129 1.37 1.23 19.35; C130 3.33 0.17 18.20; C131 4.24 -0.38 19.29; H132 3.84 -0.22 20.30; H133 4.36 -1.46 19.16; H134 5.22 0.07 19.24; H135 3.27 1.28 18.26; H136 2.33 -0.31 18.24; C137 0.20 -0.11 20.16; C138 -0.98 0.58 20.85; H139 -1.62 -0.15 21.35; H140 -0.65 1.29 21.62; H141 -1.60 1.12 20.14; H142 -0.14 -0.81 19.40; H143 0.81 -0.67 20.88; C144 2.10 2.84 20.22; C145 3.61 2.91 20.43; H146 3.91 3.86 20.89; H147 3.95 2.11 21.10; H148 4.18 2.81 19.51; H149 1.73 3.71 19.66; H150 1.59 2.88 21.18", "saddle 1": "Al1 3.61 -0.02 16.22; Al6 3.57 3.10 16.15; Al10 3.58 6.21 15.71; H120 0.87 4.65 17.70; H125 0.72 1.68 17.73; N126 3.43 3.13 17.97; H127 2.94 3.91 18.39; H128 4.28 2.98 18.50; Ga129 1.24 1.63 19.36; C130 3.36 -0.09 18.19; C131 4.40 -0.37 19.28; H132 3.98 -0.24 20.28; H133 4.76 -1.40 19.20; H134 5.27 0.28 19.19; H135 2.99 0.95 18.33; H136 2.51 -0.76 18.34; C137 0.72 -0.05 20.22; C138 -0.47 0.21 21.15; H139 -0.76 -0.71 21.68; H140 -0.24 0.96 21.92; H141 -1.34 0.55 20.60; H142 0.48 -0.80 19.47; H143 1.59 -0.42 20.78; C144 1.26 3.33 20.34; C145 2.37 3.34 21.39; H146 2.32 4.24 22.01; H147 2.30 2.48 22.06; H148 3.36 3.31 20.93; H149 1.31 4.19 19.67; H150 0.28 3.37 20.82", "saddle 2": "Al1 3.58 0.05 16.12; Al6 3.59 3.08 16.06; Al10 3.59 6.21 16.02; H120 1.03 4.53 17.69; H125 0.74 1.71 17.71; N126 3.48 2.87 17.87; H127 4.42 2.94 18.28; H128 3.40 1.39 17.87; Ga129 2.47 4.27 18.72; C130 3.36 0.12 18.26; C131 4.27 0.23 19.49; H132 4.08 -0.59 20.18; H133 5.32 0.20 19.21; H134 4.08 1.17 20.01; H135 2.31 0.09 18.55; H136 3.52 -0.93 17.90; C137 1.55 3.98 20.43; C138 0.03 3.84 20.29; H139 -0.44 3.67 21.26; H140 -0.42 4.73 19.86; H141 -0.23 3.00 19.65; H142 1.98 3.08 20.88; H143 1.80 4.81 21.10; C144 3.45 6.03 18.32; C145 3.84 6.79 19.59; H146 4.39 7.70 19.36; H147 2.95 7.05 20.16; H148 4.48 6.16 20.22; H149 4.42 5.81 17.81; H150 2.78 6.74 17.79", "the path's end": "Al1 3.59 0.01 16.00; Al6 3.58 3.10 16.13; Al10 3.58 6.20 16.05; H120 1.00 4.64 17.69; H125 0.74 1.60 17.73; N126 3.41 3.08 17.91; H127 4.26 2.93 18.45; H128 3.30 0.92 17.87; Ga129 2.49 4.54 18.67; C130 3.51 -0.08 18.31; C131 4.01 0.24 19.72; H132 4.17 -0.69 20.28; H133 4.95 0.78 19.67; H134 3.27 0.85 20.24; H135 2.60 -0.68 18.33; H136 4.33 -0.67 17.85; C137 1.62 4.46 20.43; C138 0.54 3.38 20.49; H139 0.09 3.31 21.48; H140 -0.27 3.59 19.78; H141 0.94 2.39 20.23; H142 2.40 4.26 21.17; H143 1.20 5.44 20.66; C144 3.51 6.28 18.24; C145 3.90 6.85 19.62; H146 4.52 7.74 19.52; H147 3.00 7.11 20.18; H148 4.45 6.10 20.20; H149 4.53 6.13 17.79; H150 2.99 7.15 17.79"}, "notes_on_the_results": {"doubts": ["As relaxed, the surface differs from the surface as it was built and described: it has gained 1 Al–N bond.", "Off the path, the search met a minimum at -2.08 eV in r²SCAN+rVV10, in which bonds have already changed (Al1–C137 and H124–Ga129 formed, and Ga129–C137 parted). So there may be an easier way, and no value counts from it.", "At the path's start Ga129–C130 parted already. No saddle was located for that, and one may lie higher.", "At saddle 1 none of the step's own bonds is clearly forming or breaking: each is either well beyond a bond's length or little changed by the unstable mode, in which H150 moves most. So it's either a very loose saddle or that of another motion on the way, such as a group's turning. Values that rest on it are this path's, and a better path may lie lower."]}, "run_times": ["relaxations with the learned potential PET-MAD and D3(BJ) (128 atoms): 161 s on 8 vCPUs (AMD EPYC).", "search for the step's paths with the learned potential PET-MAD and D3(BJ) (150 atoms): 13,430 s on 16 vCPUs (AMD EPYC).", "r²SCAN+rVV10 relaxation in our DFT code, with the learned potential PET-MAD choosing the steps, 9 runs (128 to 150 atoms): 65 to 462 s each on 16 vCPUs (AMD EPYC, AMD EPYC 9755, AMD EPYC 9R45, Intel Xeon, Intel Xeon 6975P-C).", "r²SCAN+rVV10 single point in our DFT code, with a search for lower electronic states, 22 runs (128 to 150 atoms): 93 to 673 s each on 16 vCPUs (AMD EPYC, AMD EPYC 9755, Intel Xeon, Intel Xeon 6975P-C).", "r²SCAN+rVV10 relaxation of a molecule in our DFT code, with the learned potential PET-MAD choosing the steps, 3 runs (8 to 22 atoms): 21 to 243 s each on 8 vCPUs (AMD EPYC, Intel Xeon).", "r²SCAN+rVV10 single point of a molecule in our DFT code, with a search for lower electronic states, 6 runs (8 to 22 atoms): 20 to 58 s each on 8 vCPUs (AMD EPYC, AMD EPYC 9755, Intel Xeon).", "r²SCAN+rVV10 search for saddles and their ends in our DFT code, with the learned potential PET-MAD choosing the steps, 4 runs (150 atoms): 1,246 to 5,531 s each on 16 vCPUs (AMD EPYC, AMD EPYC 9755, Intel Xeon).", "search for the lowest product with the learned potential PET-MAD and D3(BJ) (150 atoms): 457 s on 16 vCPUs (Intel Xeon).", "rev-vdW-DF2 single point in our DFT code, with a search for lower electronic states, 2 runs (128 to 142 atoms): 73 to 101 s each on 16 vCPUs (AMD EPYC).", "RPBE single point in our DFT code, with a search for lower electronic states, 2 runs (128 to 142 atoms): 62 to 87 s each on 16 vCPUs (AMD EPYC).", "HSE06-D3(BJ) single point in our DFT code, with a search for lower electronic states (142 atoms): 27 s on one H100.", "ωB97M-V single point in our DFT code, with a search for lower electronic states (142 atoms): 61 s on one H100.", "rev-vdW-DF2 single point of a molecule in our DFT code, with a search for lower electronic states, 3 runs (8 to 22 atoms): 14 to 54 s each on 8 vCPUs (AMD EPYC, AMD EPYC 9755).", "RPBE single point of a molecule in our DFT code, with a search for lower electronic states, 3 runs (8 to 22 atoms): 8 to 28 s each on 8 vCPUs (AMD EPYC, AMD EPYC 9755, Intel Xeon).", "HSE06-D3(BJ) single point of a molecule in our DFT code, with a search for lower electronic states (22 atoms): 69 s on 16 vCPUs (Intel Xeon).", "ωB97M-V single point of a molecule in our DFT code, with a search for lower electronic states (22 atoms): 74 s on 16 vCPUs (AMD EPYC).", "HSE06-D3(BJ) single point of a molecule in our DFT code, with a search for lower electronic states, 2 runs (8 atoms): 17 to 36 s each on 8 vCPUs (AMD EPYC, Intel Xeon).", "ωB97M-V single point of a molecule in our DFT code, with a search for lower electronic states, 2 runs (8 atoms): 59 to 93 s each on 8 vCPUs (AMD EPYC 9755, Intel Xeon).", "HSE06-D3(BJ) single point in our DFT code, with a search for lower electronic states (128 atoms): 18 s on one H200.", "ωB97M-V single point in our DFT code, with a search for lower electronic states (128 atoms): 53 s on one H200.", "rev-vdW-DF2 single points on 6 structures in our DFT code, with a search for lower electronic states, 2 runs (150 atoms): 764 to 1,221 s each on 16 vCPUs (Intel Xeon).", "RPBE single points on 6 structures in our DFT code, with a search for lower electronic states, 2 runs (150 atoms): 985 to 1,434 s each on 16 vCPUs (Intel Xeon).", "HSE06-D3(BJ) single points on 6 structures in our DFT code, with a search for lower electronic states, 2 runs (150 atoms): 122 to 125 s each on one H100.", "ωB97M-V single points on 6 structures in our DFT code, with a search for lower electronic states (150 atoms): 38,039 s on 16 vCPUs (Intel Xeon).", "r²SCAN+rVV10 single points on 6 structures in our DFT code, with a search for lower electronic states, 2 runs (150 atoms): 4,136 to 5,764 s each on 16 vCPUs (Intel Xeon).", "r²SCAN+rVV10 force constants by finite differences in our DFT code, 12 runs (128 to 150 atoms): 451 to 5,185 s each on 16 vCPUs (AMD EPYC, Intel Xeon, Intel Xeon 6975P-C).", "r²SCAN+rVV10 force constants by finite differences in our DFT code, 3 runs (8 to 22 atoms): 123 to 1,940 s each on 8 vCPUs (AMD EPYC, Intel Xeon).", "ωB97M-V single points on 6 structures in our DFT code, with a search for lower electronic states (150 atoms): 337 s on one H100."]}